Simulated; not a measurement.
{"formula": "LiBH4·H2O", "space_group": "P2_1/c", "property": "lattice thermal conductivity", "of": {"temperature_K": 300}, "method": {"name": "the phonons' Boltzmann equation with three-phonon, four-phonon and isotope scattering, and wave-like tunnelling between branches, on forces from r²SCAN+rVV10", "program": "The DFT code, phono3py 4.13 and FourPhonon 1.3, with our own scripts for the force constants", "known_error": "In our tests near 300 K, some in PBEsol, crystals that were too anharmonic for this method or had imaginary modes came out at 0.3 to 4 times the measured value."}, "notes": ["The crystal is taken as perfectly ordered, and any mixing of its elements on one kind of site, as in a solid solution, would usually lower the conductivity, and greatly if their masses differ widely.", "Wavevectors q are in the reciprocal axes of the conventional cell.", "The remaining notes are on the crystal's structure and ground state.", "The gap in r²SCAN+rVV10 is typically 20 to 30% too narrow, by our tests."], "caution": "Some of these results are doubtful; see the notes after them.", "structure": {"cell": {"a": 5.96, "b": 6.056, "c": 9.744, "beta": 115.17}, "sites": [["Li", "4e", 0.0025, 0.0701, 0.3623], ["H", "4e", 0.0072, 0.0991, 0.8111], ["H", "4e", 0.2062, 0.2043, 0.1053], ["H", "4e", 0.2689, 0.5805, 0.6267], ["H", "4e", 0.2954, 0.7137, 0.2926], ["H", "4e", 0.3152, 0.0365, 0.3298], ["H", "4e", 0.3774, 0.0979, 0.6239], ["B", "4e", 0.2185, 0.6071, 0.7345], ["O", "4e", 0.2028, 0.139, 0.5804]], "relaxed_in": "r²SCAN+rVV10", "starting_structure": "a calculated one from the Materials Cloud three-dimensional crystals database, as copied in the data set Massive Atomic Diversity"}, "values": {"conductivity_W_per_m_K": null}, "ground_state": {"method": "r²SCAN+rVV10", "program": "dft", "energy_above_hull_meV_per_atom": 86, "magnetic_order": "none"}, "notes_on_the_results": {"notes": ["The conductivity isn't settled, since at 300 K the calculated widths of its phonons are on average 79.3% of their frequencies, counting none as over 100%, and we trust this perturbation theory only up to 8%. Without four-phonon scattering, whose calculated rates are unsure once they are so high, the mean width would be 8.4%. The fitted force constants give no imaginary phonon.", "Much of the heat would pass by tunnelling between modes, which this method overestimates in a crystal of weakly bound layers, chains or molecules. The solution itself came to 2.48 W/(m K), as a mean over directions. That and the figures below may be far off, and count as no values. In our tests, crystals that were too anharmonic mostly came out at 0.4 to 0.9 times their measured conductivities, but CuI at 4 times. The force constants were fitted to the forces in 70 randomly displaced supercells, with Born charges found by perturbation theory with r²SCAN.", "By direction, the solution came to 2.52 W/(m K) along a, 2.86 along b and 2.06 along c. The lowest isn't settled, since much of it is tunnelling between modes, which this method overestimates across weakly bound layers or chains.", "The heat capacity is 2.15 MJ/(m³ K). In displacements as large as classical thermal motion's, the cubic forces are 20% of the harmonic ones. The strongest bonds set that figure, which says little of a loosely held atom. Over all the modes, most of which carry little heat, the phonons' widths are on average 79.3% of their frequencies, and would be 8.4% without four-phonon scattering. Four-phonon collisions make 77% of the scattering of those that carry the heat.", "Half of the heat is carried by phonons below 43 cm⁻¹, and nine tenths below 85, in a spectrum that reaches 3615 and whose widest gap runs from 2433 to 3511. Half is carried by free paths of over 2.0 nm, in modes that hold 0.38% of the heat capacity. Half is carried by phonons that are faster than 3.1 km/s, and half by those that live longer than 0.58 ps. These medians follow whichever modes still carry the heat, so more scattering can raise them.", "By frequency, in steps of 20 cm⁻¹ from zero, the shares of the heat are 6, 41, 30, 12, 4, 2 and 1%, with 5% above 140. By branch, counted from the lowest at each wavevector, the first 6 carry 34, 32, 20, 5, 2 and 1%, and the other 102 together 7%.", "These are the 8 modes with the largest shares of the heat on this mesh of 147 wavevectors, each with its number of equivalent wavevectors, its frequency, speed and lifetime, and their joint share: branch 1 at q = (1/7, 0, −1/3), ×2, 25 cm⁻¹, 3.3 km/s, 2.6 ps, 8.5%; branch 2 at q = (0, 1/7, 0), ×2, 25 cm⁻¹, 3.2 km/s, 4.4 ps, 8.2%; branch 2 at q = (1/7, 0, −1/3), ×2, 38 cm⁻¹, 3.1 km/s, 2.1 ps, 5.9%; branch 1 at q = (1/7, 0, 0), ×2, 13 cm⁻¹, 1.6 km/s, 9.1 ps, 5.1%; branch 3 at q = (1/7, 0, 0), ×2, 54 cm⁻¹, 6.0 km/s, 0.62 ps, 4.8%; branch 1 at q = (0, 0, 1/3), ×2, 36 cm⁻¹, 3.2 km/s, 1.4 ps, 4.2%; branch 3 at q = (1/7, 0, −1/3), ×2, 55 cm⁻¹, 4.5 km/s, 0.54 ps, 3.2%; branch 3 at q = (0, 0, 1/3), ×2, 59 cm⁻¹, 4.6 km/s, 0.47 ps, 2.8%. The modes nearest Γ also stand for the longer waves that the mesh misses, so their shares, and those of the lowest frequencies, depend on the mesh. The four-phonon rates are sampled at random, so the lifetime and share of a mode that is scattered mostly that way can be far off.", "It would be 38% higher without four-phonon scattering, the same with one isotope of each element, and the same by relaxation times. Tunnelling between modes gives 95% of it, or 2.3 W/(m K), which is left out of the shares of the heat above. In grains of 100 nm, whose walls scatter every phonon, it is 2.48 W/(m K), or 100% as much. That includes 2.3 W/(m K) of tunnelling, which was calculated again with the walls' scattering added to the modes' widths. Of the heat in those grains, tunnelling aside, half is carried below 47 cm⁻¹ and nine tenths below 86, and the lowest three branches carry 85%. Tunnelling isn't calculated again for the mean values without four-phonon scattering and with one isotope of each element, but is held at 2.3 W/(m K).", "By the fitted force constants, the lowest optical mode at Γ is 93 cm⁻¹, moving the atoms mostly along b, with 36% of its kinetic energy on O, 31% on B, 21% on H and 13% on Li; and the lowest mode of the waves that double the cell, at q = (1/2, 0, 0), is 30 cm⁻¹, moving the atoms mostly along c, with 41% of its kinetic energy on O, 27% on B, 18% on Li and 14% on H. Under 40 cm⁻¹ the fit can be off by tens of cm⁻¹, and can hide a weak instability. A mode can be low because its atoms are heavy, so these shares needn't show which atom is held most loosely.", "At 300 K its phonons are strongly damped. Heat then also shifts their frequencies, which is left out, and can change the value by a third or more. The widths and the four-phonon share may be too high, and the conductivity too low, since the crystal has stiff bonds, with phonons up to 3615 cm⁻¹, and where such bonds swing, as in a molecular ion, this method can overstate four-phonon scattering. Hydrogen's zero-point motion is large, and its effect on the force constants is left out. In our test, r²SCAN gave LiH 1.5 times its measured conductivity, and NaH 3 times a pressed pellet's.", "In its harmonic spectrum, by frozen waves, a mode at Γ or on the zone's boundary is too soft, beside the calculation's noise, to be sure of its frequency or that it's real."]}, "run_times": {"this_property": ["Drawing of randomly displaced supercells: 4 s on 4 vCPUs (AMD EPYC).", "r²SCAN+rVV10 single point, 74 runs: from 5 s (144 atoms, 2 k-points) to 12 s (180 atoms, 4 k-points) on 16 vCPUs, summing to 9.8 min.", "r²SCAN DFPT permittivity and Born charges with their ground state (36 atoms, 36 k-points, further k-points of its own for the field's response): 9 s on 16 vCPUs (AMD EPYC).", "phono3py and FourPhonon, phonon Boltzmann transport with three-phonon scattering and randomly sampled four-phonon processes, after a fit of force constants to given forces (36 atoms, 147 three-phonon q-points): 10 min on 16 vCPUs (AMD EPYC).", "Together these used 5.3 vCPU-hours."]}}